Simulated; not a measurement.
{"series": "Capture at the levels of Sc_Ga–v_N in wurtzite GaN", "what_changes": "the charge", "about": "These values are gathered from the members' own records, and the series may have further members that aren't given here. A pair of members is compared in the methods that have both. The methods disagree on it if two put it in opposite orders, each by more than any stated margin, and it's otherwise too close to tell if one is within that margin. Signs are counted likewise. A percentage is null where the mean size is within the margin. Agreement between methods doesn't show that they're right.", "quantities": [{"quantity": "the level above the valence band, in eV", "methods_and_checks": ["DFT, in supercells of 120 to 224 sites, with the screened hybrid HSE06, r²SCAN with 1/ε∞ of exact exchange (DD-r²SCAN), the middle-range hybrid HISS and plain r²SCAN. Each has its own band edges and its own curves, along the line between the two charges' minima. A small v is a vacancy. HSE06's levels passed their lab check, missing 55 measured ones, mostly in Si, Ge and GaN, by 0.13 eV on average (10% of the gap), while HISS's and r²SCAN's failed it. HSE06's differences within a host missed by 0.14 eV, nearly their own mean size, its only three in oxides were about 0.4 eV too shallow, and no gate oxide or silicon nitride was checked."], "members": [{"member": "(+2/+1)", "note": "It's outside the gap in r²SCAN.", "HSE06": 0.38, "DD-r²SCAN": 0.66, "HISS": 0.82, "r²SCAN": -0.12}, {"member": "(+1/0)", "HSE06": 2.68, "DD-r²SCAN": 2.86, "HISS": 3.12, "r²SCAN": 2.05}, {"member": "(0/-1)", "note": "Its own record has further notes. It's outside the gap in r²SCAN.", "HSE06": 3.1, "DD-r²SCAN": 3.29, "HISS": 3.53, "r²SCAN": 2.5}], "agreement": {"margin": 0.03, "all methods": {"on_each_pair's_order": {"agree": 3, "disagree": 0}}, "DD-r²SCAN against HSE06": {"on_each_member's_sign": {"agree": 3, "disagree": 0}, "on_each_pair's_order": {"agree": 3, "disagree": 0}, "mean_difference": 0.217, "mean_absolute_difference_as_percent_of_the_mean_size": 10.6, "mean_absolute_difference_in_changes_between_members_as_percent_of_their_mean_size": 3.7}, "HISS against HSE06": {"on_each_member's_sign": {"agree": 3, "disagree": 0}, "on_each_pair's_order": {"agree": 3, "disagree": 0}, "mean_difference": 0.437, "mean_absolute_difference_as_percent_of_the_mean_size": 21.3, "mean_absolute_difference_in_changes_between_members_as_percent_of_their_mean_size": 0.4}, "r²SCAN against HSE06": {"on_each_pair's_order": {"agree": 3, "disagree": 0}, "mean_difference": -0.577, "mean_absolute_difference_as_percent_of_the_mean_size": 28.1, "mean_absolute_difference_in_changes_between_members_as_percent_of_their_mean_size": 4.8}}}, {"quantity": "the mean of the two charges' relaxation energies, in eV", "methods_and_checks": ["DFT, in supercells of 120 to 224 sites, with the screened hybrid HSE06, r²SCAN with 1/ε∞ of exact exchange (DD-r²SCAN), the middle-range hybrid HISS and plain r²SCAN. Each has its own band edges and its own curves, along the line between the two charges' minima. A small v is a vacancy. These missed their lab check: 20 in HSE06, mostly in GaN, were too large by 0.17 eV on average (53% of their mean), as an offset and not a factor, though changes within a host were good to 28%."], "members": [{"member": "(+2/+1)", "note": "r²SCAN's rests on an extended curve.", "HSE06": 0.82, "DD-r²SCAN": 0.85, "HISS": 0.94, "r²SCAN": 0.7}, {"member": "(+1/0)", "HSE06": 0.64, "DD-r²SCAN": 0.66, "HISS": 0.71, "r²SCAN": 0.6}, {"member": "(0/-1)", "note": "Its own record has further notes.", "HSE06": 0.62, "DD-r²SCAN": 0.64, "HISS": 0.68, "r²SCAN": 0.58}], "agreement": {"margin": 0.03, "all methods": {"on_each_member's_sign": {"agree": 3, "disagree": 0}, "on_each_pair's_order": {"disagree": 0}}, "DD-r²SCAN against HSE06": {"on_each_member's_sign": {"agree": 3, "disagree": 0}, "on_each_pair's_order": {"disagree": 0}, "mean_difference": 0.0233, "mean_absolute_difference_as_percent_of_the_mean_size": 3.4, "mean_absolute_difference_in_changes_between_members_as_percent_of_their_mean_size": 5.0}, "HISS against HSE06": {"on_each_member's_sign": {"agree": 3, "disagree": 0}, "on_each_pair's_order": {"disagree": 0}, "mean_difference": 0.0833, "mean_absolute_difference_as_percent_of_the_mean_size": 12.0, "mean_absolute_difference_in_changes_between_members_as_percent_of_their_mean_size": 30.0}, "r²SCAN against HSE06": {"on_each_member's_sign": {"agree": 3, "disagree": 0}, "on_each_pair's_order": {"disagree": 0}, "mean_difference": -0.0667, "mean_absolute_difference_as_percent_of_the_mean_size": 9.6, "mean_absolute_difference_in_changes_between_members_as_percent_of_their_mean_size": 40.0}}}, {"quantity": "the classical barrier to capturing an electron, in eV, where the level is in the gap and the curves give one under 2.5", "methods_and_checks": ["DFT, in supercells of 120 to 224 sites, with the screened hybrid HSE06, r²SCAN with 1/ε∞ of exact exchange (DD-r²SCAN), the middle-range hybrid HISS and plain r²SCAN. Each has its own band edges and its own curves, along the line between the two charges' minima. A small v is a vacancy. These missed their lab check: half of 16 in HSE06 were 0.12 to 2.3 eV where the measured activation energy is under 0.09, so a high one doesn't show that the real capture is slow."], "members": [{"member": "(+2/+1)"}, {"member": "(+1/0)", "note": "DD-r²SCAN's and HISS's rest on an extended curve.", "HSE06": 0.0, "DD-r²SCAN": 0.01, "HISS": 0.03, "r²SCAN": 0.04}, {"member": "(0/-1)", "note": "Its own record has further notes.", "DD-r²SCAN": 0.02, "HISS": 0.01}]}, {"quantity": "the classical barrier to capturing a hole, in eV, where the level is in the gap and the curves give one under 2.5", "methods_and_checks": ["DFT, in supercells of 120 to 224 sites, with the screened hybrid HSE06, r²SCAN with 1/ε∞ of exact exchange (DD-r²SCAN), the middle-range hybrid HISS and plain r²SCAN. Each has its own band edges and its own curves, along the line between the two charges' minima. A small v is a vacancy. These missed their lab check: half of 16 in HSE06 were 0.12 to 2.3 eV where the measured activation energy is under 0.09, so a high one doesn't show that the real capture is slow."], "members": [{"member": "(+2/+1)", "HSE06": 0.06, "DD-r²SCAN": 0.01, "HISS": 0.0}, {"member": "(+1/0)"}, {"member": "(0/-1)", "note": "Its own record has further notes. HSE06's is over 2.5."}]}]}